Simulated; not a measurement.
{"formula": "Zn2GeO4", "space_group": "R-3", "property": "relaxed structure and ground state", "method": {"name": "vdW-DF3-opt2", "program": "VASP 6.6.1", "in_general": "The crystal is relaxed with density functional theory in VASP, a plane-wave PAW code, using vdW-DF3-opt2, a nonlocal van der Waals functional, with spin. DFT starts from a learned potential's guess (PET-MAD or PET-OMat) where that lies near the starting structure, and from the starting structure too where the guess goes far. A few collinear magnetic orders are tried wherever a moment survives, and the relaxation keeps the starting symmetry unless such an order lowers it. All this is at 0 K, for perfectly ordered crystals, without zero-point energy, spin–orbit coupling or a Hubbard U. VASP gives the energies, forces and stresses, and our own optimiser moves the atoms and the cell, with the stress corrected for the finite cutoff."}, "structure": {"cell": {"a": 14.319, "c": 9.571}, "sites": [["Zn", "18f", 0.0224, 0.212, 0.0843], ["Zn", "18f", 0.0255, 0.2157, 0.4172], ["Ge", "18f", 0.0206, 0.2149, 0.7498], ["O", "18f", 0.0026, 0.3284, 0.7483], ["O", "18f", 0.0854, 0.2095, 0.9042], ["O", "18f", 0.0888, 0.2111, 0.5971], ["O", "18f", 0.102, 0.2144, 0.25]], "relaxed_in": "vdW-DF3-opt2", "starting_structure": "a measured one from the Crystallography Open Database", "before_relaxation": {"space_group": "R-3", "cell": {"a": 14.27, "c": 9.581}, "sites": [["Zn", "18f", 0.021, 0.215, 0.083], ["Zn", "18f", 0.021, 0.215, 0.417], ["Ge", "18f", 0.021, 0.215, 0.75], ["O", "18f", 0.001, 0.329, 0.75], ["O", "18f", 0.091, 0.221, 0.904], ["O", "18f", 0.091, 0.222, 0.597], ["O", "18f", 0.109, 0.223, 0.25]]}}, "values": {"volume_Å3_per_atom": 13.49, "density_g_per_cm3": 4.7, "formation_energy_eV_per_atom": -1.683, "band_gap_eV": 2.0, "least_direct_gap_eV": 2.0, "magnetic_order": "none"}, "measured": ["Measured at an unlisted temperature: a = 14.270 Å and c = 9.581 Å (Soviet Physics Crystallography 15, 387, 1970; COD 9014631). The relaxed volume is 0.6% larger. In the measured cell, the relaxed fractional coordinates put every atom within 0.15 Å of its measured place."], "notes_on_the_results": {"notes": ["Relaxed Zn₂GeO₄: space group R-3, 42 atoms in the primitive cell, 13.49 Å³ per atom, 4.70 g/cm³", "Neighbours: Zn1 and Zn2 have 4 O at 1.94 to 1.99 Å [ZnO₄ tetrahedron, angles 102 to 117°]. Ge has 4 O (3 at 1.77 and 1 at 1.78 Å) [GeO₄ tetrahedron, angles 105 to 112°]. O1, O2, O3 and O4 have 1 Ge at 1.77 to 1.78 Å and 2 Zn at 1.94 to 1.99 Å. The shortest Zn–Ge distance is 3.18 Å and Zn–Zn 3.19 Å.", "DFT ends in this structure both from the starting structure and from a learned potential's guess.", "Formation energy: −1.683 eV per atom, from hcp Zn (space group P6_3/mmc), Ge (space group Fd-3m) and O₂ molecules.", "Magnetism: no moments survive from a start with parallel spins.", "Band gap (vdW-DF3-opt2): 2.00 eV, direct, at Γ."]}, "run_times": {"this_calculation": ["The learned potential PET-MAD, first guess at the structure, which DFT may not use (42 atoms): 16 s on 4 vCPUs (AMD EPYC).", "VASP, vdW-DF3-opt2 single point, 3 runs (42 atoms): from 3.2 min (2×2×2 k-mesh, spin-polarised, light settings) to 5.8 min (54 k-points) on 32 vCPUs (AMD EPYC), summing to 12 min.", "The learned potential PET-OMat, finite-difference Hessian to precondition DFT's relaxation, 2 runs (42 atoms): 14 to 15 s each on 4 vCPUs (Intel Xeon).", "VASP, vdW-DF3-opt2 relaxation, 2 runs (42 atoms, 2×2×2 k-mesh): 6.3 min (3 steps) and 13 min (7 steps) on 32 vCPUs (AMD EPYC).", "VASP, vdW-DF3-opt2 single point with band energies (42 atoms, 3×3×3 k-mesh, bands at 50 k-points): 15 min on 32 vCPUs (AMD EPYC).", "Together these used 25 vCPU-hours."]}}